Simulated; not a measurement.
{"formula": "As2Se2Cl", "space_group": "P-1", "property": "effective masses", "method": {"name": "r²SCAN+rVV10 without spin–orbit coupling or phonons, as the bare bands' conductivity masses, averaged over each edge's carriers at 300 K", "program": "The DFT code and BoltzTraP2 26.3.1", "known_error": "In our tests against HSE06 with spin–orbit coupling, r²SCAN's mean masses were 8% off for the electrons of 12 semiconductors and 13% off for the holes of nine, which were mostly too light."}, "notes": ["A carrier's mass is the harmonic mean over directions.", "The distance to the next band is the least at one k-point, among the states within 0.1 eV of the edge.", "Coordinates of k are in the reciprocal axes of the conventional cell.", "The remaining notes are on the crystal's structure and ground state.", "The gap in r²SCAN+rVV10 is typically 20 to 30% too narrow, by our tests."], "values": {"electron_mass_mₑ": 0.82, "electron_masses_by_direction_mₑ": {"at 19° from a": 0.55, "at 17° from [1−10]": 0.82, "at 4° from the normal to the ab plane": 1.6}, "electron_density_of_states_mass_mₑ": 2.1, "effective_density_of_conduction_states_at_300_K_per_cm3": 7.8e+19, "conduction_bottom_at": "zone-boundary point k = (0.5, 0, 0)", "distance_to_the_next_conduction_band_eV": 0.14, "hole_mass_mₑ": 1.1, "hole_masses_by_direction_mₑ": {"at 3° from [1−11]": 0.52, "at 27° from [10−1]": 1.5, "at 16° from [011]": 5.2}, "hole_density_of_states_mass_mₑ": 2.3, "effective_density_of_valence_states_at_300_K_per_cm3": 8.6e+19, "valence_top_at": "near k = (0.45, 0.44, 0.49)", "distance_to_the_next_valence_band_eV": 0.24}, "structure": {"cell": {"a": 5.543, "b": 6.893, "c": 7.946, "alpha": 79.08, "beta": 78.55, "gamma": 84.08}, "sites": [["As", "2i", 0.0483, 0.1728, 0.4229], ["As", "2i", 0.204, 0.3132, 0.9302], ["Se", "2i", 0.1644, 0.0307, 0.1665], ["Se", "2i", 0.2207, 0.5692, 0.0947], ["Cl", "2i", 0.3473, 0.7275, 0.5801]], "relaxed_in": "r²SCAN+rVV10", "starting_structure": "a calculated one from the Alexandria database"}, "ground_state": {"method": "r²SCAN+rVV10", "program": "dft", "energy_above_hull_meV_per_atom": 63, "magnetic_order": "none"}, "run_times": {"this_property": ["r²SCAN+rVV10 single point with band energies, 5 runs (10 atoms, 36 k-points): from 9 s (bands at 98 k-points) to 20 s (bands at 320 k-points) on 16 vCPUs (Intel Xeon), summing to 71 s.", "r²SCAN+rVV10 single point with band energies (10 atoms, 36 k-points, bands at 2 k-points): 14 s on 4 vCPUs (Intel Xeon).", "BoltzTraP2, band interpolation and Boltzmann transport (10 atoms, 5 bands, 621 irreducible k-points): 7 s on 4 vCPUs (Intel Xeon).", "Together these used 20 vCPU-minutes."]}}